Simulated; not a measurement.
{"series": "Core levels after adsorption of the dimethylaminosilanes on bare Mo(110)", "what_changes": "the number of amino groups", "about": "These values are gathered from the members' own records, and the series may have further members that aren't given here. A pair of members is compared in the methods that have both. The methods disagree on it if two put it in opposite orders, each by more than any stated margin, and it's otherwise too close to tell if one is within that margin. Signs are counted likewise. A percentage is null where the mean size is within the margin. Agreement between methods doesn't show that they're right.", "quantities": [{"quantity": "Si 2p3/2 binding energy from the Fermi level, in eV", "methods_and_checks": ["Plane-wave PAW DFT in VASP 6.6.1, as the difference of total energies with and without a core hole, corrected on a surface for the hole's periodic images. Each functional takes the same structure, which r²SCAN+rVV10 in our DFT code relaxed, mostly from a learned potential's proposal. Each element's binding energies are tied to one measured line, so the functionals' agreement on their size shows little, and it's their changes between members that test them. The runs have a frozen core, and on our test molecules r²SCAN's 2p shifts of Al, Si, P and S were on average 6 to 7% larger than all-electron PySCF's, by up to 0.6 eV, and some metals' were off by as large a share or more. A small shift whose initial- and final-state parts nearly cancel can be off by a larger one. A member with unlike atoms of an element gives the sort that its note names. Unless the quantity names an element, that atom can be of another element from one member to the next, as the one that binds comes first. Outside metals each face has its own zero, its vacuum level, so a change of binding energy between faces includes that of their potentials, and spectra wouldn't show it as it stands. Members can differ in their site and coverage, and their own records have the known errors."], "members": [{"member": "SiH4", "note": "2p3/2 of Si in SiH4, bonded to 4 H, and to 3 Mo of the surface; its own record has a doubt; its sort is unchecked against measurements", "r²SCAN": 100.09, "RPBE": 100.13, "PBEsol": 100.14}, {"member": "SiH3(NMe2)", "note": "2p3/2 of Si in SiH3(NMe2), bonded to 3 H and N, and to 2 Mo of the surface; its sort is unchecked against measurements", "r²SCAN": 100.33, "RPBE": 100.35, "PBEsol": 100.34}, {"member": "SiH2(NMe2)2", "note": "2p3/2 of Si in SiH2(NMe2)2, bonded to 2 H and 2 N, and to 2 Mo of the surface; its sort is unchecked against measurements", "r²SCAN": 100.56, "RPBE": 100.57, "PBEsol": 100.54}], "agreement": {"margin": 0.1, "all methods": {"on_each_member's_sign": {"agree": 3, "disagree": 0}, "on_each_pair's_order": {"agree": 3, "disagree": 0}}, "RPBE against r²SCAN": {"on_each_member's_sign": {"agree": 3, "disagree": 0}, "on_each_pair's_order": {"agree": 3, "disagree": 0}, "mean_difference": 0.0233, "mean_absolute_difference_as_percent_of_the_mean_size": 0.0, "mean_absolute_difference_in_changes_between_members_as_percent_of_their_mean_size": 6.4}, "PBEsol against r²SCAN": {"on_each_member's_sign": {"agree": 3, "disagree": 0}, "on_each_pair's_order": {"agree": 3, "disagree": 0}, "mean_difference": 0.0133, "mean_absolute_difference_as_percent_of_the_mean_size": 0.0, "mean_absolute_difference_in_changes_between_members_as_percent_of_their_mean_size": 14.9}}}, {"quantity": "shift of the named atom's line from the free molecule's, in eV", "methods_and_checks": ["Plane-wave PAW DFT in VASP 6.6.1, as the difference of total energies with and without a core hole, corrected on a surface for the hole's periodic images. Each functional takes the same structure, which r²SCAN+rVV10 in our DFT code relaxed, mostly from a learned potential's proposal. Each element's binding energies are tied to one measured line, so the functionals' agreement on their size shows little, and it's their changes between members that test them. The runs have a frozen core, and on our test molecules r²SCAN's 2p shifts of Al, Si, P and S were on average 6 to 7% larger than all-electron PySCF's, by up to 0.6 eV, and some metals' were off by as large a share or more. A small shift whose initial- and final-state parts nearly cancel can be off by a larger one. A member with unlike atoms of an element gives the sort that its note names. Unless the quantity names an element, that atom can be of another element from one member to the next, as the one that binds comes first. Outside metals each face has its own zero, its vacuum level, so a change of binding energy between faces includes that of their potentials, and spectra wouldn't show it as it stands. Members can differ in their site and coverage, and their own records have the known errors."], "members": [{"member": "SiH4", "note": "2p3/2 of Si in SiH4, bonded to 4 H, and to 3 Mo of the surface; counted from free SiH4's Si bonded to 4 H; its own record has a doubt; its sort is unchecked against measurements", "r²SCAN": -2.38, "RPBE": -2.53, "PBEsol": -2.22}, {"member": "SiH3(NMe2)", "note": "2p3/2 of Si in SiH3(NMe2), bonded to 3 H and N, and to 2 Mo of the surface; counted from free SiH3(NMe2)'s Si bonded to 3 H and N; its sort is unchecked against measurements", "r²SCAN": -1.75, "RPBE": -1.87, "PBEsol": -1.6}, {"member": "SiH2(NMe2)2", "note": "2p3/2 of Si in SiH2(NMe2)2, bonded to 2 H and 2 N, and to 2 Mo of the surface; counted from free SiH2(NMe2)2's Si bonded to 2 H and 2 N; its sort is unchecked against measurements", "r²SCAN": -1.15, "RPBE": -1.24, "PBEsol": -1.0}], "agreement": {"margin": 0.1, "all methods": {"on_each_member's_sign": {"agree": 3, "disagree": 0}, "on_each_pair's_order": {"agree": 3, "disagree": 0}}, "RPBE against r²SCAN": {"on_each_member's_sign": {"agree": 3, "disagree": 0}, "on_each_pair's_order": {"agree": 3, "disagree": 0}, "mean_difference": -0.12, "mean_absolute_difference_as_percent_of_the_mean_size": 6.8, "mean_absolute_difference_in_changes_between_members_as_percent_of_their_mean_size": 4.9}, "PBEsol against r²SCAN": {"on_each_member's_sign": {"agree": 3, "disagree": 0}, "on_each_pair's_order": {"agree": 3, "disagree": 0}, "mean_difference": 0.153, "mean_absolute_difference_as_percent_of_the_mean_size": 8.7, "mean_absolute_difference_in_changes_between_members_as_percent_of_their_mean_size": 0.8}}}, {"quantity": "shift from the substrate's own line, of a surface atom that the species has changed, in eV", "methods_and_checks": ["Plane-wave PAW DFT in VASP 6.6.1, as the difference of total energies with and without a core hole, corrected on a surface for the hole's periodic images. Each functional takes the same structure, which r²SCAN+rVV10 in our DFT code relaxed, mostly from a learned potential's proposal. Each element's binding energies are tied to one measured line, so the functionals' agreement on their size shows little, and it's their changes between members that test them. The runs have a frozen core, and on our test molecules r²SCAN's 2p shifts of Al, Si, P and S were on average 6 to 7% larger than all-electron PySCF's, by up to 0.6 eV, and some metals' were off by as large a share or more. A small shift whose initial- and final-state parts nearly cancel can be off by a larger one. A member with unlike atoms of an element gives the sort that its note names. Unless the quantity names an element, that atom can be of another element from one member to the next, as the one that binds comes first. Outside metals each face has its own zero, its vacuum level, so a change of binding energy between faces includes that of their potentials, and spectra wouldn't show it as it stands. Members can differ in their site and coverage, and their own records have the known errors."], "members": [{"member": "SiH4", "note": "3d5/2 of surface Mo bonded to H and 10 Mo, and to Si of the species; its own record has a doubt; its sort is unchecked against measurements", "r²SCAN": -0.23, "RPBE": -0.23, "PBEsol": -0.25}, {"member": "SiH3(NMe2)", "note": "3d5/2 of surface Mo bonded to 10 Mo, and to N of the species; its sort is unchecked against measurements", "r²SCAN": -0.05, "RPBE": -0.08, "PBEsol": -0.07}, {"member": "SiH2(NMe2)2", "note": "3d5/2 of surface Mo bonded to 10 Mo, and to N of the species; its sort is unchecked against measurements", "r²SCAN": -0.05, "RPBE": -0.07, "PBEsol": -0.07}], "agreement": {"margin": 0.1, "all methods": {"on_each_member's_sign": {"agree": 1, "disagree": 0, "too_close_to_tell": 2}, "on_each_pair's_order": {"agree": 2, "disagree": 0, "too_close_to_tell": 1}}, "RPBE against r²SCAN": {"on_each_member's_sign": {"agree": 1, "disagree": 0, "too_close_to_tell": 2}, "on_each_pair's_order": {"agree": 2, "disagree": 0, "too_close_to_tell": 1}, "mean_difference": -0.0167, "mean_absolute_difference_as_percent_of_the_mean_size": 15.2, "mean_absolute_difference_in_changes_between_members_as_percent_of_their_mean_size": 16.7}, "PBEsol against r²SCAN": {"on_each_member's_sign": {"agree": 1, "disagree": 0, "too_close_to_tell": 2}, "on_each_pair's_order": {"agree": 2, "disagree": 0, "too_close_to_tell": 1}, "mean_difference": -0.02, "mean_absolute_difference_as_percent_of_the_mean_size": 18.2, "mean_absolute_difference_in_changes_between_members_as_percent_of_their_mean_size": 0.0}}}, {"quantity": "N 1s binding energy from the Fermi level, in eV", "methods_and_checks": ["Plane-wave PAW DFT in VASP 6.6.1, as the difference of total energies with and without a core hole, corrected on a surface for the hole's periodic images. Each functional takes the same structure, which r²SCAN+rVV10 in our DFT code relaxed, mostly from a learned potential's proposal. Each element's binding energies are tied to one measured line, so the functionals' agreement on their size shows little, and it's their changes between members that test them. The runs have a frozen core, and on our test molecules r²SCAN's 2p shifts of Al, Si, P and S were on average 6 to 7% larger than all-electron PySCF's, by up to 0.6 eV, and some metals' were off by as large a share or more. A small shift whose initial- and final-state parts nearly cancel can be off by a larger one. A member with unlike atoms of an element gives the sort that its note names. Unless the quantity names an element, that atom can be of another element from one member to the next, as the one that binds comes first. Outside metals each face has its own zero, its vacuum level, so a change of binding energy between faces includes that of their potentials, and spectra wouldn't show it as it stands. Members can differ in their site and coverage, and their own records have the known errors."], "members": [{"member": "SiH3(NMe2)", "note": "1s of N in SiH3(NMe2), bonded to 2 C and Si, and to Mo of the surface; its sort is unchecked against measurements", "r²SCAN": 398.85, "RPBE": 398.88, "PBEsol": 399.0}, {"member": "SiH2(NMe2)2", "note": "1s of N in SiH2(NMe2)2, bonded to 2 C and Si, and to Mo of the surface; its sort is unchecked against measurements", "r²SCAN": 398.87, "RPBE": 398.91, "PBEsol": 399.02}], "agreement": {"margin": 0.1, "all methods": {"on_each_member's_sign": {"agree": 2, "disagree": 0}, "on_each_pair's_order": {"agree": 0, "disagree": 0, "too_close_to_tell": 1}}, "RPBE against r²SCAN": {"on_each_member's_sign": {"agree": 2, "disagree": 0}, "on_each_pair's_order": {"agree": 0, "disagree": 0, "too_close_to_tell": 1}, "mean_difference": 0.035, "mean_absolute_difference_as_percent_of_the_mean_size": 0.0, "mean_absolute_difference_in_changes_between_members_as_percent_of_their_mean_size": null}, "PBEsol against r²SCAN": {"on_each_member's_sign": {"agree": 2, "disagree": 0}, "on_each_pair's_order": {"agree": 0, "disagree": 0, "too_close_to_tell": 1}, "mean_difference": 0.15, "mean_absolute_difference_as_percent_of_the_mean_size": 0.0, "mean_absolute_difference_in_changes_between_members_as_percent_of_their_mean_size": null}}}, {"quantity": "C 1s binding energy from the Fermi level, in eV", "methods_and_checks": ["Plane-wave PAW DFT in VASP 6.6.1, as the difference of total energies with and without a core hole, corrected on a surface for the hole's periodic images. Each functional takes the same structure, which r²SCAN+rVV10 in our DFT code relaxed, mostly from a learned potential's proposal. Each element's binding energies are tied to one measured line, so the functionals' agreement on their size shows little, and it's their changes between members that test them. The runs have a frozen core, and on our test molecules r²SCAN's 2p shifts of Al, Si, P and S were on average 6 to 7% larger than all-electron PySCF's, by up to 0.6 eV, and some metals' were off by as large a share or more. A small shift whose initial- and final-state parts nearly cancel can be off by a larger one. A member with unlike atoms of an element gives the sort that its note names. Unless the quantity names an element, that atom can be of another element from one member to the next, as the one that binds comes first. Outside metals each face has its own zero, its vacuum level, so a change of binding energy between faces includes that of their potentials, and spectra wouldn't show it as it stands. Members can differ in their site and coverage, and their own records have the known errors."], "members": [{"member": "SiH3(NMe2)", "note": "1s of C in SiH3(NMe2), bonded to 3 H and N; its sort is unchecked against measurements", "r²SCAN": 285.51, "RPBE": 285.48, "PBEsol": 285.42}, {"member": "SiH2(NMe2)2", "note": "1s of C in SiH2(NMe2)2, bonded to 3 H and N; its sort is unchecked against measurements", "r²SCAN": 285.81, "RPBE": 285.81, "PBEsol": 285.73}], "agreement": {"margin": 0.1, "all methods": {"on_each_member's_sign": {"agree": 2, "disagree": 0}, "on_each_pair's_order": {"agree": 1, "disagree": 0}}, "RPBE against r²SCAN": {"on_each_member's_sign": {"agree": 2, "disagree": 0}, "on_each_pair's_order": {"agree": 1, "disagree": 0}, "mean_difference": -0.015, "mean_absolute_difference_as_percent_of_the_mean_size": 0.0, "mean_absolute_difference_in_changes_between_members_as_percent_of_their_mean_size": 10.0}, "PBEsol against r²SCAN": {"on_each_member's_sign": {"agree": 2, "disagree": 0}, "on_each_pair's_order": {"agree": 1, "disagree": 0}, "mean_difference": -0.085, "mean_absolute_difference_as_percent_of_the_mean_size": 0.0, "mean_absolute_difference_in_changes_between_members_as_percent_of_their_mean_size": 3.3}}}]}